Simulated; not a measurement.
{"formula": "Sr3TeO6", "space_group": "P-1", "property": "electric field gradients and quadrupole couplings", "method": {"name": "r²SCAN", "program": "dft", "known_error": "In our tests on 74 crystals, 83 quadrupole couplings of various elements lay typically 10% from the measured ones, and within 25% four times in five, though small ones can be far off."}, "notes": ["The gradients are for atoms at rest. Vzz is the tensor's principal value of largest size. A coupling is the size of eQVzz/h, for the isotope's tabulated quadrupole moment Q (Stone, IAEA, INDC(NDS)-0833, 2021). A site's number counts its element's sites in the structure's order.", "Spin–orbit coupling is left out, which can move the gradients at and beside Te. In our tests it moved some heavy elements' by next to nothing, and Bi's in Bi₂Se₃ by over half.", "The remaining notes are on the crystal's structure and ground state.", "The gap in r²SCAN is typically 20 to 30% too narrow, by our tests."], "caution": "Some of these results are doubtful; see the notes after them.", "values": {"sites": {"Sr1": {"Vzz_1e21_V_per_m2": 6.56, "asymmetry": 0.16, "isotope": "87Sr", "quadrupole_coupling_size_MHz": 48.4, "highest_NQR_line_MHz": 8.05}, "Sr2": {"Vzz_1e21_V_per_m2": 4.63, "asymmetry": 0.32, "isotope": "87Sr", "quadrupole_coupling_size_MHz": 34.2, "highest_NQR_line_MHz": 5.65}, "Sr3": {"Vzz_1e21_V_per_m2": -3.0, "asymmetry": 0.51, "isotope": "87Sr", "quadrupole_coupling_size_MHz": 22.1, "highest_NQR_line_MHz": 3.61}, "Sr4": {"Vzz_1e21_V_per_m2": 4.24, "asymmetry": 0.87, "isotope": "87Sr", "quadrupole_coupling_size_MHz": 31.2, "highest_NQR_line_MHz": 4.87}, "Sr5": {"Vzz_1e21_V_per_m2": -8.67, "asymmetry": 0.47, "isotope": "87Sr", "quadrupole_coupling_size_MHz": 63.9, "highest_NQR_line_MHz": 10.5}, "Sr6": {"Vzz_1e21_V_per_m2": -4.07, "asymmetry": 0.24, "isotope": "87Sr", "quadrupole_coupling_size_MHz": 30.0, "highest_NQR_line_MHz": 4.97}, "Sr7": {"Vzz_1e21_V_per_m2": 8.05, "asymmetry": 0.53, "isotope": "87Sr", "quadrupole_coupling_size_MHz": 59.4, "highest_NQR_line_MHz": 9.68}, "Sr8": {"Vzz_1e21_V_per_m2": 7.38, "asymmetry": 0.25, "isotope": "87Sr", "quadrupole_coupling_size_MHz": 54.4, "highest_NQR_line_MHz": 9.03}, "Sr9": {"Vzz_1e21_V_per_m2": 6.66, "asymmetry": 0.24, "isotope": "87Sr", "quadrupole_coupling_size_MHz": 49.1, "highest_NQR_line_MHz": 8.14}, "Sr10": {"Vzz_1e21_V_per_m2": 5.04, "asymmetry": 0.7, "isotope": "87Sr", "quadrupole_coupling_size_MHz": 37.2, "highest_NQR_line_MHz": 5.94}, "Sr11": {"Vzz_1e21_V_per_m2": 4.19, "asymmetry": 0.56, "isotope": "87Sr", "quadrupole_coupling_size_MHz": 30.9, "highest_NQR_line_MHz": 5.02}, "Sr12": {"Vzz_1e21_V_per_m2": -7.1, "asymmetry": 0.08, "isotope": "87Sr", "quadrupole_coupling_size_MHz": 52.4, "highest_NQR_line_MHz": 8.72}, "Te1": {"Vzz_1e21_V_per_m2": -1.66, "asymmetry": 0.69}, "Te2": {"Vzz_1e21_V_per_m2": -7.17, "asymmetry": 0.59}, "Te3": {"Vzz_1e21_V_per_m2": 5.34, "asymmetry": 0.56}, "Te4": {"Vzz_1e21_V_per_m2": 4.51, "asymmetry": 0.66}, "Te5": {"Vzz_1e21_V_per_m2": -1.48, "asymmetry": 0.49}, "Te6": {"Vzz_1e21_V_per_m2": -4.54, "asymmetry": 0.81}, "Te7": {"Vzz_1e21_V_per_m2": -4.83, "asymmetry": 0.91}, "Te8": {"Vzz_1e21_V_per_m2": -5.92, "asymmetry": 0.36}, "O1": {"Vzz_1e21_V_per_m2": 10.3, "asymmetry": 0.13, "Vzz_axis": "towards a neighbouring Te", "isotope": "17O", "quadrupole_coupling_size_MHz": 6.4, "highest_NQR_line_MHz": 1.91}, "O2": {"Vzz_1e21_V_per_m2": 10.1, "asymmetry": 0.09, "Vzz_axis": "towards a neighbouring Te", "isotope": "17O", "quadrupole_coupling_size_MHz": 6.26, "highest_NQR_line_MHz": 1.88}, "O3": {"Vzz_1e21_V_per_m2": 9.29, "asymmetry": 0.07, "Vzz_axis": "towards a neighbouring Te", "isotope": "17O", "quadrupole_coupling_size_MHz": 5.75, "highest_NQR_line_MHz": 1.72}, "O4": {"Vzz_1e21_V_per_m2": 9.92, "asymmetry": 0.13, "Vzz_axis": "towards a neighbouring Te", "isotope": "17O", "quadrupole_coupling_size_MHz": 6.14, "highest_NQR_line_MHz": 1.84}, "O5": {"Vzz_1e21_V_per_m2": 10.1, "asymmetry": 0.22, "Vzz_axis": "towards a neighbouring Te", "isotope": "17O", "quadrupole_coupling_size_MHz": 6.26, "highest_NQR_line_MHz": 1.86}, "O6": {"Vzz_1e21_V_per_m2": 10.0, "asymmetry": 0.05, "Vzz_axis": "towards a neighbouring Te", "isotope": "17O", "quadrupole_coupling_size_MHz": 6.2, "highest_NQR_line_MHz": 1.86}, "O7": {"Vzz_1e21_V_per_m2": 10.2, "asymmetry": 0.25, "Vzz_axis": "towards a neighbouring Te", "isotope": "17O", "quadrupole_coupling_size_MHz": 6.31, "highest_NQR_line_MHz": 1.87}, "O8": {"Vzz_1e21_V_per_m2": 9.8, "asymmetry": 0.04, "Vzz_axis": "towards a neighbouring Te", "isotope": "17O", "quadrupole_coupling_size_MHz": 6.07, "highest_NQR_line_MHz": 1.82}, "O9": {"Vzz_1e21_V_per_m2": 9.83, "asymmetry": 0.19, "Vzz_axis": "towards a neighbouring Te", "isotope": "17O", "quadrupole_coupling_size_MHz": 6.08, "highest_NQR_line_MHz": 1.81}, "O10": {"Vzz_1e21_V_per_m2": 10.4, "asymmetry": 0.03, "Vzz_axis": "towards a neighbouring Te", "isotope": "17O", "quadrupole_coupling_size_MHz": 6.44, "highest_NQR_line_MHz": 1.93}, "O11": {"Vzz_1e21_V_per_m2": 9.33, "asymmetry": 0.15, "Vzz_axis": "towards a neighbouring Te", "isotope": "17O", "quadrupole_coupling_size_MHz": 5.77, "highest_NQR_line_MHz": 1.72}, "O12": {"Vzz_1e21_V_per_m2": 9.48, "asymmetry": 0.17, "Vzz_axis": "towards a neighbouring Te", "isotope": "17O", "quadrupole_coupling_size_MHz": 5.87, "highest_NQR_line_MHz": 1.75}, "O13": {"Vzz_1e21_V_per_m2": 10.5, "asymmetry": 0.1, "Vzz_axis": "along a (towards a neighbouring Te)", "isotope": "17O", "quadrupole_coupling_size_MHz": 6.48, "highest_NQR_line_MHz": 1.94}, "O14": {"Vzz_1e21_V_per_m2": 9.61, "asymmetry": 0.08, "Vzz_axis": "towards a neighbouring Te", "isotope": "17O", "quadrupole_coupling_size_MHz": 5.95, "highest_NQR_line_MHz": 1.78}, "O15": {"Vzz_1e21_V_per_m2": 10.1, "asymmetry": 0.13, "Vzz_axis": "towards a neighbouring Te", "isotope": "17O", "quadrupole_coupling_size_MHz": 6.28, "highest_NQR_line_MHz": 1.88}, "O16": {"Vzz_1e21_V_per_m2": 10.2, "asymmetry": 0.1, "Vzz_axis": "towards a neighbouring Te", "isotope": "17O", "quadrupole_coupling_size_MHz": 6.28, "highest_NQR_line_MHz": 1.88}, "O17": {"Vzz_1e21_V_per_m2": 9.91, "asymmetry": 0.19, "Vzz_axis": "towards a neighbouring Te", "isotope": "17O", "quadrupole_coupling_size_MHz": 6.14, "highest_NQR_line_MHz": 1.83}, "O18": {"Vzz_1e21_V_per_m2": 9.96, "asymmetry": 0.23, "Vzz_axis": "towards a neighbouring Te", "isotope": "17O", "quadrupole_coupling_size_MHz": 6.16, "highest_NQR_line_MHz": 1.83}, "O19": {"Vzz_1e21_V_per_m2": 9.81, "asymmetry": 0.19, "Vzz_axis": "towards a neighbouring Te", "isotope": "17O", "quadrupole_coupling_size_MHz": 6.07, "highest_NQR_line_MHz": 1.81}, "O20": {"Vzz_1e21_V_per_m2": 10.5, "asymmetry": 0.05, "Vzz_axis": "towards a neighbouring Te", "isotope": "17O", "quadrupole_coupling_size_MHz": 6.5, "highest_NQR_line_MHz": 1.95}, "O21": {"Vzz_1e21_V_per_m2": 9.62, "asymmetry": 0.2, "Vzz_axis": "towards a neighbouring Te", "isotope": "17O", "quadrupole_coupling_size_MHz": 5.96, "highest_NQR_line_MHz": 1.77}, "O22": {"Vzz_1e21_V_per_m2": 9.91, "asymmetry": 0.2, "Vzz_axis": "towards a neighbouring Te", "isotope": "17O", "quadrupole_coupling_size_MHz": 6.13, "highest_NQR_line_MHz": 1.83}, "O23": {"Vzz_1e21_V_per_m2": 10.3, "asymmetry": 0.11, "Vzz_axis": "towards a neighbouring Te", "isotope": "17O", "quadrupole_coupling_size_MHz": 6.35, "highest_NQR_line_MHz": 1.9}, "O24": {"Vzz_1e21_V_per_m2": 9.57, "asymmetry": 0.07, "Vzz_axis": "along b (towards a neighbouring Te)", "isotope": "17O", "quadrupole_coupling_size_MHz": 5.93, "highest_NQR_line_MHz": 1.78}}}, "structure": {"cell": {"a": 11.736, "b": 11.768, "c": 11.78, "alpha": 119.79, "beta": 119.68, "gamma": 90.3}, "sites": [["Sr", "2i", 0.0797, 0.3708, 0.2419], ["Sr", "2i", 0.1146, 0.3697, 0.7267], ["Sr", "2i", 0.1293, 0.9242, 0.2856], ["Sr", "2i", 0.138, 0.8669, 0.7239], ["Sr", "2i", 0.2144, 0.2685, 0.9973], ["Sr", "2i", 0.2746, 0.7337, 0.4662], ["Sr", "2i", 0.2763, 0.7787, 0.0563], ["Sr", "2i", 0.2774, 0.2802, 0.4982], ["Sr", "2i", 0.352, 0.1179, 0.7404], ["Sr", "2i", 0.3616, 0.1278, 0.2047], ["Sr", "2i", 0.3759, 0.6495, 0.7668], ["Sr", "2i", 0.3835, 0.609, 0.2235], ["Te", "1a", 0, 0, 0], ["Te", "1b", 0, 0, 0.5], ["Te", "1c", 0, 0.5, 0], ["Te", "1d", 0.5, 0, 0], ["Te", "1e", 0.5, 0.5, 0], ["Te", "1f", 0.5, 0, 0.5], ["Te", "1g", 0, 0.5, 0.5], ["Te", "1h", 0.5, 0.5, 0.5], ["O", "2i", 0.0075, 0.6795, 0.1504], ["O", "2i", 0.0816, 0.3575, 0.4569], ["O", "2i", 0.0904, 0.8693, 0.0233], ["O", "2i", 0.1026, 0.0408, 0.9301], ["O", "2i", 0.1103, 0.6082, 0.4826], ["O", "2i", 0.1125, 0.1304, 0.5087], ["O", "2i", 0.1138, 0.5762, 0.9628], ["O", "2i", 0.1153, 0.1014, 0.725], ["O", "2i", 0.1259, 0.8912, 0.4971], ["O", "2i", 0.1391, 0.6008, 0.7291], ["O", "2i", 0.1482, 0.1467, 0.2162], ["O", "2i", 0.1655, 0.5056, 0.1722], ["O", "2i", 0.3276, 0.4888, 0.4823], ["O", "2i", 0.3353, 0.8318, 0.3369], ["O", "2i", 0.3392, 0.3964, 0.958], ["O", "2i", 0.3561, 0.8995, 0.9817], ["O", "2i", 0.3789, 0.108, 0.5235], ["O", "2i", 0.3931, 0.8769, 0.7666], ["O", "2i", 0.3951, 0.4424, 0.7816], ["O", "2i", 0.3998, 0.129, 0.9891], ["O", "2i", 0.4078, 0.3796, 0.2699], ["O", "2i", 0.443, 0.6615, 0.0608], ["O", "2i", 0.4803, 0.0087, 0.332], ["O", "2i", 0.4982, 0.6653, 0.4975]], "relaxed_in": "r²SCAN", "starting_structure": "a measured one from the Crystallography Open Database"}, "ground_state": {"method": "r²SCAN", "program": "dft", "energy_above_hull_meV_per_atom": 0, "magnetic_order": "none"}, "notes_on_the_results": {"notes": ["By Löwdin's projections, O10's p orbital along the axis of Vzz holds 1.50 electrons, and the two across it 1.77 each on average; O13's p orbital along the axis of Vzz holds 1.49 electrons, and the two across it 1.77 each on average; O20's p orbital along the axis of Vzz holds 1.50 electrons, and the two across it 1.77 each on average. These counts move charge from anions to cations, so they compare only between sites with like neighbours, and to about 0.03 electron. In our tests such counts followed large changes of a gradient, but not always those of about 10%.", "Where the asymmetry is near 1, Vzz's sign and axis say little."]}, "run_times": {"this_property": ["r²SCAN single point with electric field gradients (80 atoms, 60 k-points): 96 s on 16 vCPUs (AMD EPYC).", "r²SCAN single point (80 atoms, 60 k-points): 3.3 min on 16 vCPUs (AMD EPYC).", "Together these used 79 vCPU-minutes."]}}